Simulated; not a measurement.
{"formula": "Li2CN2", "space_group": "I4/mmm", "property": "point defect", "of": {"defect": "Pr on Li's site"}, "method": {"name": "r²SCAN supercell at one k-point, searched from several starting structures in PBEsol, corrected for its size, and set against HSE06's band edges, with the 4f electrons of Pr held in the core, as many as Pr³⁺ has", "program": "VASP 6.6.1, with our DFT code for the band edges and the permittivity, and pydefect 0.10.1 for the correction", "known_error": "This sort of defect wasn't checked systematically, but donors' levels deeper than 0.1 eV were 0.4 eV from measured ones on average, and anion vacancies' 0.6 eV; any level at which the 4f shell of Pr gains or loses an electron is missing, and so is any charge that needs one; formation energies were 0.5 eV off for Schottky and Frenkel pairs, nearly all in halides, and a like calculation of neutral oxygen vacancies was 0.8 eV off."}, "notes": ["Charges from +2 to −4 were calculated, in a supercell of 80 atoms whose images lie 10.3 Å apart. There, at one mean-value k-point, away from Γ, VASP relaxed 28 defect structures with PBEsol, and then, with r²SCAN, the best at each charge that the defect held. A relaxation stops, often at its first step in the second functional, once it is predicted to gain under 4 meV more in the first or 8 meV in the second, and that gain is counted. One that runs out of steps may have up to 50 meV left. The size correction (after Kumagai and Oba) uses a static permittivity of 4.0 to 7.0 by axis.", "The 4f electrons of Pr are held in the core, so any band edge, level or trapping that they would bring is left out.", "The remaining notes are on the crystal's structure and ground state.", "The gap in r²SCAN is typically 20 to 30% too narrow, by our tests."], "caution": "Some of these results are doubtful; see the notes after them.", "structure": {"cell": {"a": 3.656, "c": 8.705}, "sites": [["Li", "4d", 0, 0.5, 0.25], ["C", "2a", 0, 0, 0], ["N", "4e", 0, 0, 0.141]], "relaxed_in": "r²SCAN", "starting_structure": "a measured one from the Crystallography Open Database"}, "values": {"host_band_gap_eV": 4.89, "stable_charges": [2, 1, 0, -1], "transition_levels": [{"charges": "+2/+1", "above_valence_band_eV": 2.55, "below_conduction_band_eV": 2.34}, {"charges": "+1/0", "above_valence_band_eV": 3.11, "below_conduction_band_eV": 1.78}, {"charges": "0/-1", "above_valence_band_eV": 4.7, "below_conduction_band_eV": 0.19}], "formation_energy_with_fermi_level_at_valence_band_top_eV": {"+2": -1.1, "+1": 1.46, "0": 4.57, "-1": 9.27, "-2": 14.2}, "formation_energy_with_fermi_level_in_mid_gap_eV": 3.8, "growth_for_these_energies": {"favours_the_defect": "most", "chemical_potentials_from_elements_at_0_K_eV": {"Pr": -1.31, "Li": -0.23}, "in_equilibrium_with": ["elemental C", "solid PrN from the Materials Project"]}, "unpaired_electrons_outside_4f_shells": {"+2": 0, "+1": 1, "0": 0, "-1": 1}, "capture_of_a_carrier": {"charge_before": 1, "captures": "hole", "zero_phonon_line_eV": 2.55, "relaxation_energy_eV": 0.88, "mean_phonon_energy_meV": 77, "huang_rhys_factor": null, "classical_barrier_to_nonradiative_capture_eV": 0.8, "emission_peak_if_radiative_eV": 1.68, "emission_width_at_300_K_eV": 0.64}}, "ground_state": {"method": "r²SCAN", "program": "our DFT code", "energy_above_hull_meV_per_atom": 0, "magnetic_order": "none"}, "notes_on_the_results": {"notes": ["Aligned by the mean electrostatic potential, HSE06's valence-band top lies 0.53 eV below r²SCAN's, and its conduction-band bottom 0.29 eV above r²SCAN's, whose gap is 4.07 eV with the supercell's settings. Unless it is said below, a deep level stays put while those edges move, so its depth changes by that edge's shift.", "At a charge of +2, it has 4 N at 2.38 to 2.47 Å, where Li had 4 N at 2.06 Å, and lies 0.9 Å off the site, and 2 Li atoms have moved 1.5 Å away from the defect's site. At a charge of +1, with one unpaired electron and 69% of the atoms' spin on one Pr, it has 4 N at 2.40 to 2.57 Å, where Li had 4 N at 2.06 Å, and lies 0.6 Å off the site, and 2 Li atoms have moved 1.6 Å away from the defect's site. At a charge of 0, it has 4 N at 2.32 to 2.54 Å and 1 C at 2.48 Å, where Li had 4 N at 2.06 Å, and lies 0.5 Å off the site, and 2 Li atoms have moved 1.4 to 1.5 Å away from the defect's site. At a charge of −1, with one unpaired electron and 65% of the atoms' spin on one C and two N, it has 4 N at 2.32 to 2.52 Å, 2 C at 2.54 to 2.71 Å and 1 Li at 2.83 Å, where Li had 4 N at 2.06 Å, 1 Li at 2.59 Å and 1 C at 2.84 Å, and lies 0.4 Å off the site, and one Li atom has moved 1.5 Å away from the defect's site.", "At a charge of −2 it or the atoms near it can rearrange, but the best such structure that was found misses being stable by 0.04 eV where it comes nearest: it has 4 N at 2.32 to 2.50 Å, 2 C at 2.61 Å and 1 Li at 2.79 Å, where Li had 4 N at 2.06 Å and 1 Li at 2.59 Å, and 2 Li atoms have moved 0.9 to 1.1 Å off their sites.", "At a charge of +1 the defect can capture a hole from the valence-band top, which frees 2.55 eV. The atoms then move, by 4.7 amu^½ Å in mass-weighted distance, and give 0.88 eV to phonons, so the emission peaks at 1.68 eV. Of that relaxation, 0.38 eV is the correction for the cell's size, mostly for the ions' polarisation beyond it. The motion and its forces are only those within the cell. By the forces that set off that motion, the phonons' mean energy is 77 meV, and so the Huang–Rhys factor is 11. That makes the band 0.61 eV wide at half its height in the cold, and 0.64 eV at 300 K. The two states' parabolas cross 0.80 eV up, which is the classical barrier to capture without light. Any error in HSE06's gap passes into these energies. Stiff modes rule the phonons' mean energy, and far softer ones the atoms' motion, so that Huang–Rhys factor can't be trusted. This isn't the light of a transition within Pr's own d or f shells, which wasn't calculated. The hole is taken from its band's edge, though by this method it first traps itself in this crystal, by 0.26 eV, which would lower the zero-phonon line by as much. In our tests in GaN, this method's emission peaks were 0.15 to 0.9 eV too low.", "With the Fermi level at the valence-band top, the formation energy is 20.63 eV at a charge of −3 and 26.98 eV at −4. By these runs those charges are never stable, and in a larger cell the defect may not keep them.", "N₂ is taken as no richer than at 1000 K and 1 bar, and all else is at 0 K. With the Fermi level less than 0.55 eV above the valence-band top its energy is below zero, so it would form until it had pushed the Fermi level back. The supercell's shape and volume were held, and the strain around this Pr reaches its images, so the formation energies may be too high or too low.", "The size correction reaches 2.0 eV, so the energy at a charge of +2 is less sure. The level (0/−1) lies inside r²SCAN's own conduction band, and would leave the gap if it moved with that edge to HSE06's. Only the nearest neighbours are listed, so longer bonds may be left out. HSE06 often makes so wide a gap too narrow, by a few tenths of an eV or, in the widest, by over 2 eV, so levels may lie further from one edge or both than is given, and one just inside the true gap may be missed. The edges' error also passes into the formation energies of charged states, and of those with a shallow or localised carrier.", "The remaining notes are on the crystal's structure and ground state.", "Learned potentials relaxed some other structures of this formula and put them higher, and DFT didn't calculate them, so one may still be lower."]}, "run_times": {"this_property": ["Our DFT code, r²SCAN single point (5 atoms, 147 k-points): 4 s on 4 vCPUs (AMD EPYC).", "Our DFT code, HSE06 single point with band energies (5 atoms, 75 k-points, bands at 1 k-point): 4 s on 16 vCPUs (AMD EPYC).", "Our DFT code, r²SCAN single point with band energies (5 atoms, 432 k-points, bands at 4 k-points): 5 s on 4 vCPUs (AMD EPYC).", "Our DFT code, r²SCAN DFPT Γ-point phonons, permittivity and Born charges with their ground state (5 atoms, 147 k-points, further k-points of its own for the field's response): 12 s on 4 vCPUs (AMD EPYC).", "pydefect, finite-size charge corrections, 32 runs: 2 to 4 s each on 4 vCPUs, summing to 77 s.", "Its runs, timed or not, include those on the perfect crystal, and any on an element, but not those behind its hull of competing phases."]}}